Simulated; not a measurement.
{"formula": "Li3AsSe4", "space_group": "Pmn2_1", "property": "electric field gradients and quadrupole couplings", "method": {"name": "r²SCAN", "program": "dft", "known_error": "In our tests on 74 crystals, 83 quadrupole couplings of various elements lay typically 10% from the measured ones, and within 25% four times in five, though small ones can be far off."}, "notes": ["The gradients are for atoms at rest. Vzz is the tensor's principal value of largest size. A coupling is the size of eQVzz/h, for the isotope's tabulated quadrupole moment Q (Stone, IAEA, INDC(NDS)-0833, 2021). A site's number counts its element's sites in the structure's order.", "The remaining notes are on the crystal's structure and ground state.", "The gap in r²SCAN is typically 20 to 30% too narrow, by our tests."], "caution": "Some of these results are doubtful; see the notes after them.", "structure": {"cell": {"a": 8.272, "b": 7.016, "c": 6.637}, "sites": [["Li", "2a", 0, 0.1472, 0], ["Li", "4b", 0.2421, 0.3153, 0.4859], ["As", "2a", 0, 0.8196, 0.4875], ["Se", "2a", 0, 0.1306, 0.6078], ["Se", "2a", 0, 0.8072, 0.1361], ["Se", "4b", 0.2307, 0.6634, 0.6027]], "relaxed_in": "r²SCAN", "starting_structure": "a calculated one from the Alexandria database"}, "values": {"sites": {"Li1": {"Vzz_1e21_V_per_m2": 0.047, "asymmetry": 0.29, "isotope": "7Li", "quadrupole_coupling_size_MHz": 0.046, "highest_NQR_line_MHz": 0.023}, "Li2": {"Vzz_1e21_V_per_m2": -0.039, "asymmetry": 0.71, "isotope": "7Li", "quadrupole_coupling_size_MHz": 0.037, "highest_NQR_line_MHz": 0.02}, "As": {"Vzz_1e21_V_per_m2": 0.55, "asymmetry": 0.98, "isotope": "75As", "quadrupole_coupling_size_MHz": 4.11, "highest_NQR_line_MHz": 2.36}, "Se1": {"Vzz_1e21_V_per_m2": 54.0, "asymmetry": 0.11}, "Se2": {"Vzz_1e21_V_per_m2": 53.8, "asymmetry": 0.08}, "Se3": {"Vzz_1e21_V_per_m2": 53.8, "asymmetry": 0.03}}}, "ground_state": {"method": "r²SCAN", "program": "dft", "energy_above_hull_meV_per_atom": 15, "magnetic_order": "none"}, "notes_on_the_results": {"notes": ["By Löwdin's projections, As's p orbital along the axis of Vzz holds 0.94 electrons, and the two across it 0.94 each on average. These counts move charge from anions to cations, so they compare only between sites with like neighbours, and to about 0.03 electron. In our tests an imbalance of under 0.2 electron followed the gradient poorly.", "Where the asymmetry is near 1, Vzz's sign and axis say little."]}, "run_times": {"this_property": ["r²SCAN single point with electric field gradients (16 atoms, 96 k-points): 32 s on 4 vCPUs (Intel Xeon).", "r²SCAN single point (16 atoms, 96 k-points): 53 s on 4 vCPUs (Intel Xeon).", "Together these used 5.7 vCPU-minutes."]}}